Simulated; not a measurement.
{"property": "hyperfine couplings of a paramagnetic defect, as ESR and ENDOR would see them", "host": "β-Ga₂O₃", "formula": "Ga2O3", "defect": "Co on a site of Ga", "symbol": "Co_Ga", "charge": -1, "spin_S": "3/2", "lies_on": "site 2 of Ga's 2 kinds (6 O at a mean 2.00 Å in the crystal)", "method": "Every coupling is calculated by DFT, and not measured, in the plane-wave PAW program VASP 6.6.1 (a patched build), with the tensors as in Szász, Hornos, Marsman and Gali (Phys. Rev. B 88, 075202). Each is under its method's name: the screened hybrid HSE06; DD-PBE0, an unscreened hybrid with a share of 1/ε∞ = 0.265 of exact exchange (with ε∞ from r²SCAN in our DFT code); the meta-GGA r²SCAN; or the GGA PBEsol. With less exact exchange a trapped carrier tends to spread further. The cell has 170 sites, on r²SCAN's lattice from our DFT code, with the Γ point alone, a cutoff of 405 eV and the PAW files Co_pv, Ga_d_GW and O. The starting structure and the spin came from an earlier search over sites, shapes and spins, in r²SCAN and HSE06 in our DFT code. HSE06 relaxed it at that spin, aiming at forces under 0.05 eV/Å. Each method was then made self-consistent at that one structure and spin, from HSE06's orbitals. The contact term includes VASP's perturbative term for the core's polarisation at Co and O, which VASP finds with a GGA's potential in every method. It leaves out the frozen core's polarisation at Ga. No zero-field splitting is given, since this method can't give one for spins on heavier atoms or on separate anions. The calculation is scalar-relativistic, with no spin–orbit coupling, and so has no g shift and no orbital term. It has no vibrations either. Nuclear spins, moments and abundances are from EasySpin's table, after Stone (IAEA INDC(NDS)-0658 and 0650).", "lab_check": "For transition-metal guests' own nuclei, the method missed its check against 28 measured couplings: HSE06's median error in a coupling's size was 39%, with 8 within 30%. DD-PBE0's was 39%, r²SCAN's 51% and PBEsol's 48%. Even the 16 d³ and d⁵ ions of V to Fe, which have little orbital moment, were all too small in size in HSE06, by 30 to 57%. The 5 d⁷ and d⁸ ions of Co, Ni and Cu, whose orbital term is left out, were all too large, by 15 to 216%. For nuclei other than transition-metal guests' own, the method passed its check against 73 measured couplings of 45 centres: HSE06's median error in a coupling's size was 7%, with 65 within 30%. DD-PBE0's was 7%, r²SCAN's 10% and PBEsol's 19%. HSE06's median error in 16 measured quadrupole couplings' sizes was 8%, and 58 of 71 centres had the point group of their source's model. Signs weren't checked, and many of the measured values were read from abstracts or from others' tables. Another 8 measured centres have no finished calculation.", "known_error": "In tests in HSE06 on a few centres, the largest coupling of the atom with the most spin changed by up to 7% in a cell twice as large (5 centres, in SiC, AlN, Si₃N₄ and HfO₂), by up to 3% with a higher cutoff and finer grids (9 centres), and by under 1% when relaxed further (10). In the first two of those tests, weaker couplings changed by up to 11% and 6%. All of those were at the Γ point. For five more centres in smaller cells of InGaZnO₄, In₂O₃ and ZnO, three of them at a mean-value point, the higher cutoff and finer grids changed none by over 4%. In narrower gaps the spin reaches further, and the errors are larger: for Se⁺ in Si, in PBEsol, 512 sites on a mesh changed the nearest Si's coupling by about 20%, and a weaker one by over a factor of two. Each PAW file was tested on a few small radicals or free ions, against all-electron X2C in PySCF in the same functional, with the coupling's operator by our own code. Each isotope below has VASP's error in a for the worst test with s-like spin, and for the worst with pure p or d spin, whose a comes from polarisation alone, where there was such a test. Those errors are percentages of the all-electron HSE06 value, and a positive one lies on the side away from zero. With p or d spin, much of r²SCAN's and PBEsol's difference from HSE06 in a is this error in the core's treatment, so b and the atoms' spins compare the functionals more fairly. The field gradients weren't tested in that way. Quadrupole couplings of B, Zn, Ga, Ge and In may be somewhat off. Searching 47 defects again, with three times the random moves, found a state that was over 0.1 eV lower at 5 of their 154 stable charges (3%), all in oxides.", "definitions": "Couplings are for H = S·A·I, with the state's whole spin S, and include the sign of the isotope's magnetic moment. The isotropic part a is the contact term. The axial part b is half of the dipolar principal value of largest size, so an axial tensor has a + 2b along its axis and a − b across it. At g = 2, 28.0 MHz splits a line by 1 mT. Vzz is the electric field gradient's principal value of largest size, and η is |Vxx − Vyy|/|Vzz|. In the methods other than HSE06, b and Vzz are from the principal values whose axes lie nearest to HSE06's. An atom's spin is the net spin, in electrons, of all the space that is nearer to it than to any other atom, so a vacancy's is shared among its neighbours. The parts by angular momentum are those within its PAW sphere, which misses much of a diffuse orbital and can take in some of a neighbour's. Places are in Å from the defect's middle. They and the axes are in the Cartesian frame of the primitive cell below. A small v is a vacancy.", "notes": ["Spin lies in the d shell of Co. Except in high-spin d⁵ and octahedral d³, the missing orbital term can change its couplings by up to a factor of three, or even their sign."], "structure_in_HSE06": {"in_words": "One Co lies on a 6-fold site of Ga, with 6 O at 2.00 to 2.18 Å.", "atoms_as_element_x_y_z_spin": ["Co 0.00 0.00 0.00 2.74", "O -1.97 0.00 -0.35 0.04", "O 0.41 -1.61 -1.19 0.04", "O 0.41 1.61 -1.20 0.04", "O 1.95 0.00 0.76 0.04", "O -0.15 1.63 1.44 0.03", "O -0.15 -1.63 1.45 0.03"]}, "spin_on_all_atoms_by_element": {"HSE06": {"Co": 2.74, "Ga": 0.01, "O": 0.25}, "DD-PBE0": {"Co": 2.75, "Ga": 0.01, "O": 0.24}, "r²SCAN": {"Co": 2.68, "Ga": 0.02, "O": 0.3}, "PBEsol": {"Co": 2.62, "Ga": -0.01, "O": 0.39}}, "isotopes": {"⁵⁹Co": {"I": "7/2", "γ/2π_MHz/T": 10.077, "Q_barn": 0.42, "natural_abundance_percent": 100.0, "tests_on_radicals": {"with pure d spin": {"all_electron_a_in_HSE06_MHz": -307, "VASP's_error_percent": {"HSE06": 6, "r²SCAN": 34, "PBEsol": 7}}}}, "¹⁷O": {"I": "5/2", "γ/2π_MHz/T": -5.774, "Q_barn": -0.0256, "natural_abundance_percent": 0.038, "tests_on_radicals": {"with s-like spin": {"all_electron_a_in_HSE06_MHz": -275, "VASP's_error_percent": {"HSE06": 3, "r²SCAN": 15, "PBEsol": 6}}, "with pure p spin": {"all_electron_a_in_HSE06_MHz": -58.8, "VASP's_error_percent": {"HSE06": 5, "r²SCAN": 69, "PBEsol": 19}}, "VASP's_error_in_b_in_HSE06_percent": 2}}, "⁶⁹Ga": {"I": "3/2", "γ/2π_MHz/T": 10.248, "Q_barn": 0.171, "natural_abundance_percent": 60.108, "tests_on_radicals": {"with s-like spin": {"all_electron_a_in_HSE06_MHz": 1783, "VASP's_error_percent": {"HSE06": -1, "r²SCAN": -3, "PBEsol": 0}}, "with pure p spin": {"all_electron_a_in_HSE06_MHz": -310, "VASP's_error_percent": {"HSE06": 22, "r²SCAN": 31, "PBEsol": 5}}, "VASP's_error_in_b_in_HSE06_percent": -2}}}, "about_the_shells": "No symmetry was imposed on the runs. The approximate point group has those of the crystal's operations that keep the nearby atoms within 0.07 Å (0.2 Å in a flexible network, if its bonds match), and the main spins and their couplings within 15%, in HSE06 or on a mesh if one was run. Spins and tensors are averaged over it, since the supercell and its k-point often have less symmetry than the defect. Where they split like nuclei by more than that, the group found is too low. A shell is the nuclei of one element that lie about as far from the defect's middle and whose principal values match within about 5% of the largest, by symmetry or by chance. Its values are their mean, and its place, neighbours and axis are those of one of them. Only the defect's own atoms, those with the most spin and the most strongly coupled are given, and none that lies nearly as close to the defect's image in the next cell. The values are for one frozen structure, whose spin can be gathered on fewer atoms than ESR finds. A real centre that hops or tunnels between like distortions shows their average, and one on another of the host's sites may differ.", "approximate_point_group": "Cs", "shells": [{"nucleus": "⁵⁹Co", "count": 1, "role": "the defect's own and the one with the most spin in HSE06", "place_Å": "0.00 0.00 0.00", "neighbours": "6 O at 2.00 to 2.18 Å", "spin_on_each_atom": {"HSE06": 2.74, "DD-PBE0": 2.745, "r²SCAN": 2.68, "PBEsol": 2.618}, "spin_in_its_sphere_in_HSE06": {"s": 0.006, "p": 0.012, "d": 2.711}, "isotropic_a_MHz": {"HSE06": -170, "DD-PBE0": -172, "r²SCAN": -149, "PBEsol": -146}, "core's_part_of_a_in_HSE06_MHz": -234, "axial_b_MHz": {"HSE06": -25.2, "DD-PBE0": -25.1, "r²SCAN": -24.0, "PBEsol": -28.5}, "principal_values_in_HSE06_MHz": [-220, -165, -124], "quadrupole_coupling_eQVzz/h_MHz": {"HSE06": -103, "DD-PBE0": -102, "r²SCAN": -96.8, "PBEsol": -110}, "η_in_HSE06": 0.65}, {"nucleus": "¹⁷O", "count": 1, "place_Å": "-1.97 0.00 -0.35", "from_the_nearest_atom_with_the_most_spin_Å": 2.0, "neighbours": "2 Ga at 1.81 Å and 1 Co at 2.00 Å", "spin_on_each_atom": {"HSE06": 0.044, "DD-PBE0": 0.043, "r²SCAN": 0.056, "PBEsol": 0.079}, "spin_in_its_sphere_in_HSE06": {"s": 0.006, "p": 0.03}, "isotropic_a_MHz": {"HSE06": -17.6, "DD-PBE0": -17.4, "r²SCAN": -20.6, "PBEsol": -21.9}, "core's_part_of_a_in_HSE06_MHz": 1.52, "axial_b_MHz": {"HSE06": -1.69, "DD-PBE0": -1.68, "r²SCAN": -1.72, "PBEsol": -1.71}, "principal_values_in_HSE06_MHz": [-21.0, -17.5, -14.3], "quadrupole_coupling_eQVzz/h_MHz": {"HSE06": 5.86, "DD-PBE0": 5.84, "r²SCAN": 5.68, "PBEsol": 5.62}, "η_in_HSE06": 0.35}, {"nucleus": "¹⁷O", "count": 2, "place_Å": "0.41 -1.61 -1.19", "from_the_nearest_atom_with_the_most_spin_Å": 2.05, "neighbours": "2 Ga at 1.80 to 1.89 Å and 1 Co at 2.05 Å", "spin_on_each_atom": {"HSE06": 0.043, "DD-PBE0": 0.042, "r²SCAN": 0.052, "PBEsol": 0.072}, "spin_in_its_sphere_in_HSE06": {"s": 0.005, "p": 0.032}, "isotropic_a_MHz": {"HSE06": -14.4, "DD-PBE0": -14.3, "r²SCAN": -16.3, "PBEsol": -15.9}, "core's_part_of_a_in_HSE06_MHz": 1.71, "axial_b_MHz": {"HSE06": -2.65, "DD-PBE0": -2.62, "r²SCAN": -2.91, "PBEsol": -3.34}, "principal_values_in_HSE06_MHz": [-19.7, -12.3, -11.2], "axis_of_b_in_HSE06": "-0.29 0.80 0.53", "quadrupole_coupling_eQVzz/h_MHz": {"HSE06": -4.41, "DD-PBE0": -4.41, "r²SCAN": -4.2, "PBEsol": -4.05}, "η_in_HSE06": 0.92}, {"nucleus": "¹⁷O", "count": 3, "place_Å": "1.95 0.00 0.76", "from_the_nearest_atom_with_the_most_spin_Å": 2.09, "neighbours": "3 Ga at 1.84 to 2.03 Å and 1 Co at 2.09 Å", "spin_on_each_atom": {"HSE06": 0.034, "DD-PBE0": 0.033, "r²SCAN": 0.04, "PBEsol": 0.052}, "spin_in_its_sphere_in_HSE06": {"s": 0.004, "p": 0.025}, "isotropic_a_MHz": {"HSE06": -11.9, "DD-PBE0": -11.8, "r²SCAN": -13.3, "PBEsol": -12.8}, "core's_part_of_a_in_HSE06_MHz": 1.33, "axial_b_MHz": {"HSE06": -2.45, "DD-PBE0": -2.43, "r²SCAN": -2.7, "PBEsol": -3.16}, "principal_values_in_HSE06_MHz": [-16.8, -9.64, -9.19], "axis_of_b_in_HSE06": "0.92 0.00 0.40", "quadrupole_coupling_eQVzz/h_MHz": {"HSE06": -3.24, "DD-PBE0": -3.24, "r²SCAN": -3.11, "PBEsol": -3.02}, "η_in_HSE06": 0.93}, {"nucleus": "⁶⁹Ga", "count": 2, "place_Å": "0.00 -3.02 0.00", "from_the_nearest_atom_with_the_most_spin_Å": 3.02, "neighbours": "6 O at 1.89 to 2.12 Å", "spin_on_each_atom": {"HSE06": 0.0, "DD-PBE0": 0.0, "r²SCAN": -0.001, "PBEsol": -0.001}, "spin_in_its_sphere_in_HSE06": {"s": -0.001}, "isotropic_a_MHz": {"HSE06": -5.03, "DD-PBE0": -4.88, "r²SCAN": -8.17, "PBEsol": -17.6}, "axial_b_MHz": {"HSE06": 0.58, "DD-PBE0": 0.58, "r²SCAN": 0.56, "PBEsol": 0.54}, "principal_values_in_HSE06_MHz": [-5.75, -5.47, -3.87], "axis_of_b_in_HSE06": "0.00 1.00 -0.03", "quadrupole_coupling_eQVzz/h_MHz": {"HSE06": -7.72, "DD-PBE0": -7.77, "r²SCAN": -7.06, "PBEsol": -6.71}, "η_in_HSE06": 0.25}, {"nucleus": "⁶⁹Ga", "count": 1, "place_Å": "3.20 0.00 -0.59", "from_the_nearest_atom_with_the_most_spin_Å": 3.26, "neighbours": "4 O at 1.84 Å", "spin_on_each_atom": {"HSE06": 0.001, "DD-PBE0": 0.001, "r²SCAN": 0.002, "PBEsol": 0.002}, "spin_in_its_sphere_in_HSE06": {"p": 0.001}, "isotropic_a_MHz": {"HSE06": 2.75, "DD-PBE0": 2.63, "r²SCAN": 3.62, "PBEsol": 1.17}, "axial_b_MHz": {"HSE06": 0.47, "DD-PBE0": 0.47, "r²SCAN": 0.45, "PBEsol": 0.5}, "principal_values_in_HSE06_MHz": [3.69, 2.6, 1.98], "axis_of_b_in_HSE06": "0.92 0.00 -0.40", "quadrupole_coupling_eQVzz/h_MHz": {"HSE06": -19.8, "DD-PBE0": -19.8, "r²SCAN": -19.4, "PBEsol": -19.2}, "η_in_HSE06": 0.8}, {"nucleus": "⁶⁹Ga", "count": 2, "place_Å": "-2.91 -1.52 -0.62", "from_the_nearest_atom_with_the_most_spin_Å": 3.34, "neighbours": "4 O at 1.81 to 1.87 Å", "spin_on_each_atom": {"HSE06": 0.003, "DD-PBE0": 0.003, "r²SCAN": 0.003, "PBEsol": 0.004}, "spin_in_its_sphere_in_HSE06": {"p": 0.001, "d": 0.001}, "isotropic_a_MHz": {"HSE06": 2.62, "DD-PBE0": 2.47, "r²SCAN": 3.27, "PBEsol": 3.54}, "axial_b_MHz": {"HSE06": 0.38, "DD-PBE0": 0.38, "r²SCAN": 0.38, "PBEsol": 0.5}, "principal_values_in_HSE06_MHz": [3.38, 2.57, 1.91], "quadrupole_coupling_eQVzz/h_MHz": {"HSE06": 19.4, "DD-PBE0": 19.5, "r²SCAN": 19.0, "PBEsol": 18.9}, "η_in_HSE06": 0.27}, {"nucleus": "⁶⁹Ga", "count": 2, "place_Å": "-1.49 1.53 2.70", "from_the_nearest_atom_with_the_most_spin_Å": 3.44, "neighbours": "4 O at 1.84 Å", "spin_on_each_atom": {"HSE06": 0.002, "DD-PBE0": 0.002, "r²SCAN": 0.002, "PBEsol": 0.003}, "spin_in_its_sphere_in_HSE06": {"p": 0.001}, "isotropic_a_MHz": {"HSE06": 2.52, "DD-PBE0": 2.41, "r²SCAN": 3.62, "PBEsol": 3.29}, "axial_b_MHz": {"HSE06": 0.36, "DD-PBE0": 0.36, "r²SCAN": 0.34, "PBEsol": 0.37}, "principal_values_in_HSE06_MHz": [3.24, 2.49, 1.82], "quadrupole_coupling_eQVzz/h_MHz": {"HSE06": -15.5, "DD-PBE0": -15.5, "r²SCAN": -15.3, "PBEsol": -15.2}, "η_in_HSE06": 0.8}], "agreement_between_methods": {"about": "Each is against HSE06. The overlap is 1 − Σ|s − s′|/Σ(|s| + |s′|) over all atoms, and is 1 where their spins are the same. The counts and the mean are over the shells above that have a principal value of 5 MHz or more in HSE06, and the mean is of the changes' sizes, in the principal value whose axis lies nearest to that of HSE06's largest. DD-PBE0 has nearly HSE06's share of exact exchange in this host, so their agreement is little test.", "DD-PBE0": {"overlap_of_the_atoms'_spins": 1.0, "shells_with_the_same_sign_of_a": "5 of 5", "same_strongest_shell": true, "mean_change_in_the_largest_principal_value_percent": 1}, "r²SCAN": {"overlap_of_the_atoms'_spins": 0.98, "shells_with_the_same_sign_of_a": "5 of 5", "same_strongest_shell": true, "mean_change_in_the_largest_principal_value_percent": 21}, "PBEsol": {"overlap_of_the_atoms'_spins": 0.94, "shells_with_the_same_sign_of_a": "5 of 5", "same_strongest_shell": true, "mean_change_in_the_largest_principal_value_percent": 55}}, "host_crystal": {"space_group": "C2/m", "primitive_cell_Å": ["0.0000 3.0398 0.0000", "-1.3888 0.0000 5.6410", "6.1283 -1.5199 0.0022"], "supercell_matrix": [[-2, -2, -1], [-4, 1, 0], [1, -1, -2]], "nearest_image_Å": 12.6}, "run_times": ["a rough start in PBEsol or PBEsol+U, an HSE06 relaxation, and the couplings in HSE06 and then in the three other methods, in VASP (170 atoms): 10,182 s on 32 vCPUs (AMD EPYC)."]}